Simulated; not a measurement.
{"formula": "HfNb6Mo2", "space_group": "C2/m", "property": "plasma frequency and Fermi velocity", "method": {"name": "r²SCAN", "program": "The DFT code and BoltzTraP2 26.3.1", "known_error": "In our tests on 28 metals, its plasma frequencies missed the measured ones by 13% in the median and were mostly too high, most of all in the magnets Fe and FeSn, at 1.7 and 2.6 times the measured."}, "notes": ["BoltzTraP2 interpolated the bands from 7921 irreducible k-points. The sums over the Fermi surface are at 300 K, without spin–orbit coupling. The plasma frequency is Drude's, unscreened. All electrons are taken to have one mean free path λ, which isn't calculated. Correlations that make electrons heavier are left out."], "values": {"plasma_frequency_eV": 5.48, "rms_fermi_velocity_1e5_m_per_s": 4.33, "resistivity_times_mean_free_path_1e-16_ohm_m2": 7.72, "lowest_plasma_frequency_eV": 4.67, "highest_plasma_frequency_eV": 6.73, "resistivity_times_mean_free_path_along_best_axis_1e-16_ohm_m2": 5.03, "resistivity_times_mean_free_path_along_worst_axis_1e-16_ohm_m2": 11.2}, "structure": {"cell": {"a": 10.519, "b": 3.267, "c": 9.971, "beta": 110.57}, "sites": [["Hf", "2a", 0, 0, 0], ["Nb", "4i", 0.0072, 0, 0.3296], ["Nb", "4i", 0.324, 0, 0.1174], ["Nb", "4i", 0.3327, 0, 0.4386], ["Mo", "4i", 0.3285, 0, 0.7692]], "relaxed_in": "r²SCAN", "starting_structure": "a calculated one from the Alexandria database"}, "ground_state": {"method": "r²SCAN", "program": "dft", "energy_above_hull_meV_per_atom": 13, "magnetic_order": "none"}, "notes_on_the_results": {"notes": ["The plasma frequency is 6.73 eV along b, 4.80 at 9° from the normal to the ab plane and 4.67 at 9° from a, with a root mean square of 5.48. On their own k-mesh, these sums have 1.09 states per eV and atom at the Fermi level.", "The resistivity times λ is 5.03 × 10⁻¹⁶ Ω m² along b, 9.93 at 7° from the normal to the ab plane and 11.2 at 7° from a, with a harmonic mean of 7.72."]}, "run_times": {"this_property": ["r²SCAN single point with band energies, 15 runs (9 atoms, 288 k-points): from 12 s (bands at 132 k-points) to 40 s (bands at 1,321 k-points) on 16 vCPUs (AMD EPYC), summing to 6.5 min.", "BoltzTraP2, band interpolation and Boltzmann transport, 4 runs (9 atoms, 11 bands): from 7 s (132 irreducible k-points) to 56 s (2,737 irreducible k-points) on 4 vCPUs (AMD EPYC), summing to 80 s.", "BoltzTraP2, band interpolation and Boltzmann transport (9 atoms, 11 bands, 7,921 irreducible k-points): 3.4 min on 32 vCPUs (AMD EPYC).", "Together these used 3.6 vCPU-hours."]}}